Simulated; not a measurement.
{"formula": "Sc2CoSi3", "space_group": "Cm", "property": "orbital make-up of the electronic states", "method": {"name": "r²SCAN, with Löwdin's projections of the states", "program": "our DFT code", "known_error": "In our tests on 61 crystals, our DFT code and VASP agreed within 0.05 eV on a centre and 1 point on a share nine times in ten, but another choice of orbitals often changes a share by 10 to 60% of itself, and typically moves a centre by 0.1 eV, or by 0.3 for an early metal's d and 0.7 for a metal's p."}, "notes": ["Our DFT code projects the states on free atoms' orbitals, made orthogonal by Löwdin's method, and our own script averages over energy, so counts and shares are approximate.", "A shell's centre is the mean energy of the middle 80% of its filled states, over all its element's atoms, and its marks are the means around their 10% and 90% points. Its count includes its share of the bonds, so a formally empty shell has one too.", "Energies are from the Fermi level, and states are counted down to −12 eV, or −17 for Sc 3d and Si 3p. A shell may have gaps between its marks, so its centre is a mean and needn't be a level. Weight in a distant band can pull a mark far out, and the centre too.", "Densities of states are of both spins, and are converged to about 5%, except beside narrow peaks and in dips. Those at the Fermi level are averaged over about 0.1 eV, so beside a steep edge they take in its tail.", "The rest of the states lies in shells that aren't named, such as most elements' outer s, or in no orbital, as between the atoms. Most metals' empty p shells aren't projected on, so their neighbours' counts and shares take in part of that weight.", "The d shell of Sc is wide enough to take in part of the neighbours' states, so its weight in the filled states and at the Fermi level can be too high.", "The remaining notes are on the crystal's structure and ground state.", "r²SCAN puts the magnetic metals Cr, Fe and Co too low in energy beside many of their compounds, so one that has been made can seem unstable, most of all where that element is among its competing phases."], "values": {"filled_shells": {"Sc 3d": {"electrons_per_atom": 2.0, "centre_eV": -2.21, "lower_mark_eV": -6.8, "upper_mark_eV": -0.2}, "Co 3d": {"electrons_per_atom": 8.1, "centre_eV": -1.91, "lower_mark_eV": -3.6, "upper_mark_eV": -0.7}, "Si 3p": {"electrons_per_atom": 3.0, "centre_eV": -3.81, "lower_mark_eV": -7.9, "upper_mark_eV": -1.1}}, "states_at_the_fermi_level_per_eV_per_atom": 0.55, "mean_states_per_eV_per_atom_in_ranges_from_the_fermi_level": {"−1.5 to 0 eV": 0.71, "−0.3 to 0 eV": 0.66, "0 to 0.3 eV": 0.48, "0 to 1.5 eV": 0.46}, "shares_at_the_fermi_level_percent": {"Sc 3d": 45, "Co 3d": 24, "Si 3p": 20, "the rest": 10}, "states_at_the_fermi_level_per_eV_per_atom_of_its_element": {"Sc 3d": 0.74, "Co 3d": 0.79, "Si 3p": 0.22}}, "structure": {"cell": {"a": 9.517, "b": 3.962, "c": 6.41, "beta": 130.75}, "sites": [["Sc", "2a", 0, 0, 0], ["Sc", "2a", 0.1134, 0, 0.6017], ["Co", "2a", 0.383, 0, 0.557], ["Si", "2a", 0.3818, 0, 0.1967], ["Si", "2a", 0.6785, 0, 0.9464], ["Si", "2a", 0.7367, 0, 0.4133]], "relaxed_in": "r²SCAN", "starting_structure": "a calculated one from the Alexandria database"}, "ground_state": {"method": "r²SCAN", "program": "our DFT code", "energy_above_hull_meV_per_atom": 121, "magnetic_order": "none"}, "notes_on_the_results": {"notes": ["Within 1.5 eV of the Fermi level the density of states, per eV and atom and averaged over about 0.1 eV, is highest (1.00) at the lower end of that range. Within 1.5 eV of the Fermi level it is lowest (0.34) at +1.15 eV."]}, "run_times": {"this_property": ["Our DFT code, r²SCAN single point with density of states (6 atoms, 10×10×10 k-mesh, 19×19×19 k-mesh for the density of states): 50 s on 16 vCPUs (AMD EPYC)."]}}